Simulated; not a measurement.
{"material": "amorphous Er₂Hf₂O₇ on GaN", "family": "amorphous insulators on GaN and silicon carbide", "design": {"channel": "GaN", "host": "Hf", "guest": "Er", "share": 0.5, "nitrogen": 0}, "what": "one cell of amorphous Er₂Hf₂O₇", "formula": "Er18Hf18O63", "method": "Quenched from the melt with the learned potential PET-MAD, which also gave the vibrations, and relaxed with its cell in r²SCAN (our DFT code). The gap with vibrations is from one snapshot, so its difference from the gap at rest is noisy. A gap is at Γ. It passes over one filled level for every 20 anions, and up to as many empty ones that are spread over fewer than ten atoms. The optical permittivity is from r²SCAN in VASP.", "check_against_measurements": {"summary": "Barriers for holes were compared with 18 photoemission values from three groups, mostly of simple oxides on GaN. A change of insulator within one group's values was 0.63 eV off, against 1.03 eV for predicting no change, but among the metal oxides alone it was hardly better than predicting no change. Barriers for electrons failed the same check (1.6 eV off, no better than no change), and oxynitrides, the interface's own dipole and the other properties are unchecked.", "properties": {"barrier for holes": {"bar": "missed, with an error in a change of 0.63 eV, where 0.5 was allowed and predicting no change gives 1.03", "least_change_taken_as_resolved": "0.65 eV"}}, "failed": {"barrier for electrons": "an error in a change of 1.63 eV, against a bar of 0.50 and 1.60 for predicting no change"}}, "caveats": ["The learned potential treated Er as Y. DFT has Er with its 4f shell in the core, so the edges leave out any 4f levels.", "The hybrid's gaps of these glasses can miss those of real films by about 2 eV either way. Silica's is 9.9 eV against a measured 8.9 (Afanas'ev and Stesmans, 2000), and MgO's barriers on GaN are 2.3 eV for holes and 0.1 for electrons, against a measured 1.2 and 2.8 (Supardan and colleagues, 2019)."], "caution": "Some of these results are doubtful; see the notes after them.", "quench_ps": 13.8, "partly_crystallised": false, "density_g_cm3": 8.671, "optical_permittivity_zz": 3.872, "gap_ev": {"r2scan": 4.441, "hse06": 5.473, "dielectric_dependent_pbe0": 6.293, "dielectric_dependent_pbe0_with_vibrations": 5.919}, "cations": {"Er": {"anions_around": 6.444, "median_bond_angstrom": 2.264}, "Hf": {"anions_around": 6.0, "median_bond_angstrom": 2.074}}, "largest_force_left_ev_angstrom": 0.052, "structure_from_learned_potential": {"lattice_angstrom": [[11.245, 0.0, 0.0], [0.0, 11.245, 0.0], [0.0, 0.0, 11.245]], "sites_fractional": [["O", 0.4217, 0.5971, 0.2944], ["Er", 0.3587, 0.4451, 0.3901], ["Er", 0.0202, 0.8967, 0.8837], ["O", 0.6192, 0.1018, 0.1656], ["O", 0.741, 0.4394, 0.5505], ["O", 0.9341, 0.2112, 0.9706], ["O", 0.2114, 0.8416, 0.3773], ["Er", 0.0855, 0.4554, 0.258], ["O", 0.4367, 0.3801, 0.8151], ["O", 0.6262, 0.2037, 0.8498], ["Hf", 0.7408, 0.0257, 0.284], ["O", 0.4767, 0.2642, 0.0813], ["O", 0.4739, 0.3067, 0.3195], ["O", 0.3423, 0.017, 0.0787], ["O", 0.2398, 0.9015, 0.8391], ["Er", 0.3317, 0.2284, 0.197], ["O", 0.072, 0.3558, 0.7323], ["O", 0.3289, 0.0927, 0.363], ["Hf", 0.4395, 0.9624, 0.4274], ["O", 0.256, 0.1672, 0.5937], ["O", 0.8568, 0.9479, 0.4061], ["Er", 0.8429, 0.2837, 0.4755], ["O", 0.6904, 0.8723, 0.1992], ["O", 0.7407, 0.7032, 0.3532], ["Hf", 0.6063, 0.632, 0.9631], ["O", 0.336, 0.1147, 0.8067], ["O", 0.6612, 0.4772, 0.8585], ["O", 0.1969, 0.3153, 0.3917], ["Hf", 0.0135, 0.1563, 0.1256], ["Hf", 0.6216, 0.2818, 0.2299], ["Er", 0.2054, 0.6995, 0.509], ["Hf", 0.5582, 0.3453, 0.9446], ["O", 0.2535, 0.5427, 0.873], ["O", 0.1148, 0.9933, 0.5416], ["O", 0.6312, 0.9579, 0.9371], ["O", 0.0219, 0.826, 0.2338], ["O", 0.7983, 0.663, 0.5767], ["Er", 0.4941, 0.7816, 0.6802], ["O", 0.656, 0.9247, 0.6788], ["O", 0.7511, 0.6155, 0.0641], ["O", 0.0176, 0.76, 0.5107], ["Hf", 0.1624, 0.146, 0.4395], ["Er", 0.0603, 0.5033, 0.8633], ["O", 0.5464, 0.1593, 0.6022], ["Hf", 0.9596, 0.6846, 0.6697], ["Hf", 0.1122, 0.4071, 0.5566], ["Er", 0.2156, 0.8864, 0.1861], ["O", 0.4397, 0.6849, 0.8619], ["Hf", 0.3775, 0.5293, 0.7347], ["Hf", 0.234, 0.0133, 0.6806], ["O", 0.184, 0.2083, 0.0603], ["Er", 0.8516, 0.7553, 0.1649], ["O", 0.7052, 0.3141, 0.0653], ["O", 0.0269, 0.2357, 0.5312], ["Hf", 0.7529, 0.8705, 0.8397], ["Hf", 0.8123, 0.548, 0.4029], ["O", 0.8626, 0.0621, 0.1526], ["O", 0.0974, 0.0666, 0.8013], ["O", 0.531, 0.7881, 0.4865], ["O", 0.4288, 0.8805, 0.2695], ["Hf", 0.7123, 0.541, 0.6959], ["Er", 0.3581, 0.5777, 0.112], ["O", 0.6132, 0.9899, 0.4128], ["Hf", 0.6722, 0.1078, 0.7063], ["O", 0.9631, 0.4488, 0.4542], ["Er", 0.5238, 0.9352, 0.0941], ["O", 0.0984, 0.5715, 0.6371], ["Hf", 0.2357, 0.0769, 0.9517], ["Er", 0.9634, 0.1967, 0.7665], ["O", 0.6707, 0.7124, 0.8041], ["Er", 0.5561, 0.7292, 0.2907], ["Er", 0.7285, 0.841, 0.5083], ["Er", 0.4032, 0.2463, 0.6804], ["O", 0.0231, 0.4858, 0.0488], ["O", 0.8835, 0.5525, 0.7669], ["O", 0.8616, 0.8345, 0.9775], ["O", 0.5327, 0.5787, 0.656], ["Er", 0.7513, 0.123, 0.9969], ["O", 0.31, 0.6964, 0.6782], ["O", 0.0784, 0.7119, 0.8316], ["Hf", 0.2596, 0.7271, 0.8761], ["O", 0.9722, 0.3008, 0.2191], ["O", 0.0996, 0.9885, 0.0404], ["O", 0.3709, 0.9291, 0.5979], ["O", 0.9179, 0.574, 0.2555], ["Er", 0.8459, 0.448, 0.1123], ["O", 0.8999, 0.8421, 0.7283], ["O", 0.2498, 0.7384, 0.0547], ["O", 0.8242, 0.045, 0.8268], ["O", 0.3151, 0.4243, 0.599], ["O", 0.5106, 0.4979, 0.0323], ["O", 0.5194, 0.7309, 0.0891], ["O", 0.7268, 0.4297, 0.2942], ["Hf", 0.0334, 0.8985, 0.3955], ["O", 0.8079, 0.1948, 0.6417], ["O", 0.0868, 0.0627, 0.2945], ["O", 0.7333, 0.197, 0.3433], ["O", 0.1864, 0.539, 0.4157], ["O", 0.2737, 0.4255, 0.1972]]}, "structure_after_r2scan": {"lattice_angstrom": [[11.221, 0.136, -0.11], [0.136, 11.533, -0.042], [-0.11, -0.042, 10.704]], "sites_fractional": [["O", 0.4191, 0.6038, 0.3016], ["Er", 0.3586, 0.4501, 0.3878], ["Er", 0.0131, 0.9061, 0.8774], ["O", 0.6152, 0.1026, 0.1656], ["O", 0.7455, 0.4375, 0.5512], ["O", 0.9283, 0.206, 0.9617], ["O", 0.2113, 0.8317, 0.3755], ["Er", 0.0843, 0.445, 0.2501], ["O", 0.4312, 0.3816, 0.817], ["O", 0.6155, 0.2061, 0.8309], ["Hf", 0.7436, 0.0246, 0.2868], ["O", 0.4778, 0.2716, 0.0831], ["O", 0.4761, 0.3105, 0.3299], ["O", 0.3411, 0.0169, 0.0844], ["O", 0.2371, 0.9025, 0.8397], ["Er", 0.3339, 0.2354, 0.2038], ["O", 0.0703, 0.3527, 0.7386], ["O", 0.3326, 0.0975, 0.364], ["Hf", 0.4567, 0.9846, 0.4467], ["O", 0.255, 0.169, 0.5983], ["O", 0.8615, 0.9381, 0.406], ["Er", 0.8499, 0.2911, 0.4621], ["O", 0.6916, 0.8764, 0.2002], ["O", 0.7408, 0.7016, 0.3468], ["Hf", 0.6026, 0.6338, 0.9675], ["O", 0.3369, 0.1157, 0.8142], ["O", 0.666, 0.4755, 0.8619], ["O", 0.2004, 0.3102, 0.379], ["Hf", 0.0073, 0.1565, 0.1268], ["Hf", 0.6214, 0.2808, 0.2321], ["Er", 0.2005, 0.6903, 0.5001], ["Hf", 0.5611, 0.3496, 0.944], ["O", 0.2521, 0.549, 0.8807], ["O", 0.1192, 0.9963, 0.539], ["O", 0.6301, 0.9658, 0.9396], ["O", 0.0225, 0.8266, 0.2251], ["O", 0.8015, 0.6556, 0.5738], ["Er", 0.4945, 0.7757, 0.6795], ["O", 0.6489, 0.9236, 0.6788], ["O", 0.7544, 0.6191, 0.0642], ["O", 0.021, 0.7583, 0.5124], ["Hf", 0.1634, 0.1476, 0.4354], ["Er", 0.064, 0.5004, 0.8623], ["O", 0.5218, 0.131, 0.5869], ["Hf", 0.9612, 0.6835, 0.6741], ["Hf", 0.115, 0.4048, 0.5577], ["Er", 0.2177, 0.8898, 0.1857], ["O", 0.4359, 0.678, 0.8643], ["Hf", 0.3772, 0.5297, 0.7348], ["Hf", 0.2386, 0.0135, 0.6817], ["O", 0.1802, 0.209, 0.0712], ["Er", 0.8507, 0.7557, 0.1684], ["O", 0.7092, 0.3084, 0.0627], ["O", 0.0283, 0.2372, 0.5306], ["Hf", 0.7463, 0.8715, 0.8419], ["Hf", 0.8138, 0.5486, 0.3999], ["O", 0.8597, 0.0647, 0.1485], ["O", 0.0945, 0.0689, 0.7974], ["O", 0.5492, 0.7893, 0.4941], ["O", 0.4402, 0.8935, 0.2839], ["Hf", 0.7152, 0.5418, 0.696], ["Er", 0.3562, 0.5794, 0.1101], ["O", 0.633, 0.9899, 0.4294], ["Hf", 0.6706, 0.1029, 0.6887], ["O", 0.9656, 0.4488, 0.4546], ["Er", 0.5239, 0.9401, 0.1003], ["O", 0.1003, 0.5655, 0.6438], ["Hf", 0.2301, 0.0798, 0.9572], ["Er", 0.9614, 0.1972, 0.7558], ["O", 0.6653, 0.7152, 0.8043], ["Er", 0.5512, 0.7356, 0.2983], ["Er", 0.7408, 0.8365, 0.5161], ["Er", 0.4038, 0.2407, 0.6869], ["O", 0.0196, 0.469, 0.0486], ["O", 0.8864, 0.5561, 0.7768], ["O", 0.866, 0.8379, 0.9789], ["O", 0.5314, 0.5746, 0.6544], ["Er", 0.7457, 0.1235, 0.9912], ["O", 0.3086, 0.6948, 0.671], ["O", 0.074, 0.7222, 0.8325], ["Hf", 0.2551, 0.7309, 0.8732], ["O", 0.9642, 0.2964, 0.2294], ["O", 0.0967, 0.9915, 0.0397], ["O", 0.3768, 0.9261, 0.6039], ["O", 0.9204, 0.5705, 0.2517], ["Er", 0.8385, 0.451, 0.1061], ["O", 0.8863, 0.8405, 0.7155], ["O", 0.254, 0.7426, 0.0595], ["O", 0.8192, 0.0419, 0.8185], ["O", 0.3135, 0.4198, 0.5971], ["O", 0.5153, 0.5005, 0.0412], ["O", 0.5204, 0.739, 0.0907], ["O", 0.7309, 0.4259, 0.2909], ["Hf", 0.0373, 0.8981, 0.3942], ["O", 0.803, 0.1925, 0.6256], ["O", 0.0856, 0.0564, 0.2914], ["O", 0.7339, 0.1944, 0.3472], ["O", 0.1821, 0.5313, 0.4101], ["O", 0.2786, 0.4304, 0.1926]]}, "notes_on_the_results": {"known_limit": "Against 12 measured cases on GaN and SiC, ten of this method's conduction edges were within about 0.8 eV, as often high as low. MgO's was about 3 eV too low, and that of an oxide of Al and Ti 1.5 eV too high. So a change in the barrier for electrons between insulators was no better than predicting none. Where our DFT code holds a lanthanide's 4f shell in the core, it uses pslibrary's PAW files with an added f projector. That projector was set by agreement with VASP, so a repeat in VASP isn't wholly independent. "}, "run_times": ["r²SCAN and HSE06 on the channel's crystal in our DFT code (4 atoms): 11 s on 16 vCPUs (Intel Xeon).", "melt, quench and vibrations of the glass with PET-MAD, 6 runs (99 atoms): 1,912 to 2,862 s each on 4 vCPUs (AMD EPYC).", "r²SCAN relaxation of the glass in our DFT code, 6 runs (99 atoms): 216 to 618 s each on 16 vCPUs (AMD EPYC, Intel Xeon).", "levels of the glass in our DFT code, once with HSE06 and twice with dielectric-dependent PBE0, 6 runs (99 atoms): 342 to 665 s each on 16 vCPUs (AMD EPYC, Intel Xeon).", "melt and quench of the insulator on the channel with PET-MAD, 10 runs (276 atoms): 792 to 3,692 s each on 16 vCPUs (AMD EPYC).", "r²SCAN relaxation of the stack in our DFT code, 10 runs (366 atoms): 374 to 838 s each on 16 vCPUs (AMD EPYC, Intel Xeon)."]}